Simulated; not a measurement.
{"formula": "SrS", "space_group": "Fm-3m", "property": "the electronic and static permittivities, Born charges and optical vibrations at Γ", "method": {"name": "the dielectric response, starting from the crystal as relaxed in r²SCAN+D3", "program": "our DFT code", "run_in": "r²SCAN+D3", "as_run": ["Our DFT code calculated the response to a field and the vibrations at Γ by perturbation theory in r²SCAN+D3, for the relaxed crystal."], "by_quantity": ["birefringence: r²SCAN+D3, of the electrons alone, at long wavelengths; in size", "refractive index: r²SCAN+D3, of the electrons alone, at long wavelengths"], "in_general": "Perturbation theory gives the electronic permittivity and, except in most magnets, the Born charges. Where it can't take the ground state's functional, another stands in. Harmonic vibrations give the ions' part. Against measurements, r²SCAN's electronic permittivity was typically 5% off (HSE06's 2%), at worst 31% high or 66% low, and the top frequency 3%. Across 120 crystals, r²SCAN's static permittivity was typically 4% off below 20, and 21% above. Our DFT code gives the electrons' response and force constants. A repeat uses VASP. Our own scripts take slopes where runs give only forces or Berry phases, impose symmetry and sum rules, find the modes, and apply Gonze and Lee's formulas."}, "notes": ["Our DFT code calculated the response to a field and the vibrations at Γ by perturbation theory in r²SCAN+D3, for the relaxed crystal."], "structure": {"cell": {"a": 6.01}, "sites": [["Sr", "4a", 0, 0, 0], ["S", "4b", 0.5, 0.5, 0.5]], "relaxed_in": "r²SCAN+D3", "starting_structure": "a measured one from the Crystallography Open Database"}, "values": {"electronic_permittivity": 4.3, "static_permittivity": 10.2, "refractive_index": 2.074, "birefringence": 0, "lowest_optical_vibration_at_Γ_in_cm⁻¹": 191, "highest_vibration_at_Γ_without_the_longitudinal_shift_in_cm⁻¹": 191, "highest_vibration_at_Γ_with_the_longitudinal_shift_in_cm⁻¹": 294}, "notes_on_the_results": {"notes": ["Electronic permittivity ε∞, with the ions held: 4.30. Well below the gap and above the vibrations, the mean gives a refractive index of 2.074.", "Born charges in e, as means over directions: Sr +2.36, S −2.36.", "Static permittivity, with the ions free and the cell held: 10.2. The ions' part comes from the vibration at 191 cm⁻¹, whose kinetic energy is 73% S and 27% Sr.", "Optical vibrations at Γ, without the longitudinal shift, in cm⁻¹: 191* (×3). Those marked * are infrared-active. With the field that a long polar wave brings, the highest frequency in any direction is 294 cm⁻¹."]}, "run_times": {"this_calculation": ["Our DFT code, r²SCAN+D3 DFPT Γ-point phonons, permittivity and Born charges with their ground state (2 atoms, 6×6×6 k-mesh, 6×6×6 k-mesh for the field's response in a reduced basis): 16 s on 4 vCPUs (Intel Xeon)."]}}